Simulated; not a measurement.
{"series": "Crystals of Al and Ti", "what_changes": "the composition, and with it the structure", "about": "These values are gathered from the members' own records, and the series may have further members that aren't given here. A pair of members is compared in the methods that have both. The methods disagree on it if two put it in opposite orders, each by more than any stated margin, and it's otherwise too close to tell if one is within that margin. Signs are counted likewise. A percentage is null where the mean size is within the margin. Agreement between methods doesn't show that they're right.", "quantities": [{"quantity": "the static energy of formation from the elements, in eV an atom", "methods_and_checks": ["Plane-wave PAW DFT, with no Hubbard U or spin–orbit coupling. rev-vdW-DF2 made the structures, and the other functionals are single points on those. Each energy had a search for lower electronic states, and is extrapolated to no smearing. optB88-vdW is close kin to rev-vdW-DF2, so their agreement shows little, and RPBE has no dispersion, which leaves layered and molecular crystals strained or unbound. Against 26 measured enthalpies of formation of silicides and aluminides, the mean absolute error was 0.032 eV an atom (5.9% of the mean size) in rev-vdW-DF2, 0.046 (8.6%) in r²SCAN+rVV10, 0.049 (9.1%) in optB88-vdW and 0.026 (4.8%) in RPBE. In rev-vdW-DF2, 226 differences between them of over 0.1 eV an atom (0.29 on average) were 15% off, and 100% had the right sign. So rev-vdW-DF2 met our pass mark (0.07 eV an atom and 15%, with differences under 50% off and 85% right in sign). Other solids weren't checked."], "members": [{"member": "Al3Ti in I4/mmm (139)", "rev-vdW-DF2": -0.403, "r²SCAN+rVV10": -0.441, "optB88-vdW": -0.404, "RPBE": -0.391}, {"member": "TiAl2 in I4_1/amd (141)", "rev-vdW-DF2": -0.44, "r²SCAN+rVV10": -0.481, "optB88-vdW": -0.442, "RPBE": -0.424}, {"member": "TiAl in P4/mmm (123)", "rev-vdW-DF2": -0.414, "r²SCAN+rVV10": -0.457, "optB88-vdW": -0.418, "RPBE": -0.401}, {"member": "Ti3Al in P6_3/mmc (194)", "rev-vdW-DF2": -0.284, "r²SCAN+rVV10": -0.312, "optB88-vdW": -0.285, "RPBE": -0.276}], "agreement": {"margin": 0.01, "all methods": {"on_each_member's_sign": {"agree": 4, "disagree": 0}, "on_each_pair's_order": {"agree": 5, "disagree": 0, "too_close_to_tell": 1}}, "r²SCAN+rVV10 against rev-vdW-DF2": {"on_each_member's_sign": {"agree": 4, "disagree": 0}, "on_each_pair's_order": {"agree": 6, "disagree": 0}, "mean_difference": -0.0375, "mean_absolute_difference_as_percent_of_the_mean_size": 9.7, "mean_absolute_difference_in_changes_between_members_as_percent_of_their_mean_size": 10.0}, "optB88-vdW against rev-vdW-DF2": {"on_each_member's_sign": {"agree": 4, "disagree": 0}, "on_each_pair's_order": {"agree": 6, "disagree": 0}, "mean_difference": -0.002, "mean_absolute_difference_as_percent_of_the_mean_size": 0.5, "mean_absolute_difference_in_changes_between_members_as_percent_of_their_mean_size": 2.1}, "RPBE against rev-vdW-DF2": {"on_each_member's_sign": {"agree": 4, "disagree": 0}, "on_each_pair's_order": {"agree": 5, "disagree": 0, "too_close_to_tell": 1}, "mean_difference": 0.0122, "mean_absolute_difference_as_percent_of_the_mean_size": 3.2, "mean_absolute_difference_in_changes_between_members_as_percent_of_their_mean_size": 5.2}}}]}